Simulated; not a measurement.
{"formula": "InSb", "space_group": "F-43m", "property": "relaxed structure and ground state", "method": {"name": "HSEsol", "program": "dft", "in_general": "The crystal is relaxed with density functional theory in a plane-wave PAW code, using HSEsol, a hybrid of PBEsol with a quarter of exact exchange at short range, with spin. DFT starts from a learned potential's guess (PET-MAD or PET-OMat) where that lies near the starting structure, and from the starting structure too where the guess goes far. A few collinear magnetic orders are tried wherever a moment survives, and the relaxation keeps the starting symmetry unless such an order lowers it. All this is at 0 K, for perfectly ordered crystals, without zero-point energy, spin–orbit coupling, a Hubbard U or long-range dispersion forces. Here r²SCAN relaxes each crystal first and searches its magnetic orders. HSEsol then relaxes it again on a coarser k-mesh, and its energy is corrected to the usual mesh by the change that r²SCAN shows between the two. In HSE06, where we tested it, that leaves an error of about 2 meV per atom in an insulator, and up to 20 in a metal. Where both functionals give a crystal no moments and a gap of over 0.15 eV, and r²SCAN shows that the coarser mesh displaces its structure, that is corrected in the same way.", "caveats": ["HSEsol keeps HSE06's screening length, which HSE06's authors chose partly by its agreement with 13 solids' measured band gaps, and this crystal may have been among them."]}, "structure": {"cell": {"a": 6.475}, "sites": [["In", "4a", 0, 0, 0], ["Sb", "4c", 0.25, 0.25, 0.25]], "relaxed_in": "HSEsol", "starting_structure": "a measured one from the Crystallography Open Database", "before_relaxation": {"space_group": "F-43m", "cell": {"a": 6.487}, "sites": [["In", "4a", 0, 0, 0], ["Sb", "4c", 0.25, 0.25, 0.25]]}}, "values": {"volume_Å3_per_atom": 33.93, "density_g_per_cm3": 5.79, "formation_energy_eV_per_atom": -0.202, "band_gap_eV": 0.41, "least_direct_gap_eV": 0.41, "magnetic_order": "none"}, "measured": ["Measured at an unlisted temperature: a = 6.478 Å (Wyckoff, Crystal Structures, volume 1, 1963; COD 9008853). The relaxed volume is 0.1% smaller.", "The calculation began from the structure of COD 1538815 (Kolm et al., Physical Review 108, 965, 1957)."], "notes_on_the_results": {"notes": ["Relaxed InSb: space group F-43m, 2 atoms in the primitive cell, 33.93 Å³ per atom, 5.79 g/cm³", "Neighbours: In has 4 Sb at 2.80 Å [tetrahedron]. Sb has 4 In at 2.80 Å [tetrahedron].", "Formation energy: −0.202 eV per atom, from tetragonal In (space group I4/mmm) and rhombohedral Sb (space group R-3m).", "Magnetism: no moments.", "r²SCAN had relaxed the crystal to 35.23 Å³ per atom.", "Band gap (HSEsol): 0.41 eV, direct, at Γ. On this structure r²SCAN's gap is 0.25 eV, and direct."]}, "run_times": {"this_calculation": ["r²SCAN single point, 5 runs (2 atoms): from 2 s (9×9×9 k-mesh, light settings) to 4 s (15×15×15 k-mesh) on 4 vCPUs (Intel Xeon), summing to 15 s.", "r²SCAN relaxation, 3 runs (2 atoms): from 6 s (11×11×11 k-mesh, 2 steps) to 13 s (11×11×11 k-mesh, 4 steps) on 4 vCPUs (Intel Xeon), summing to 28 s.", "HSEsol relaxation (2 atoms, 9×9×9 k-mesh, 5 steps): 5.6 min on 16 vCPUs (Intel Xeon).", "r²SCAN single point with band energies, 3 runs (2 atoms, 7×7×7 k-mesh): from 1 s (bands at 2 k-points) to 3 s (bands at 72 k-points) on 4 vCPUs (Intel Xeon), summing to 6 s.", "HSEsol single point (2 atoms, 6×6×6 k-mesh): 6 s on 16 vCPUs (Intel Xeon).", "HSEsol single point with band energies (2 atoms, 6×6×6 k-mesh, bands at 2 k-points): 9 s on 16 vCPUs (Intel Xeon).", "Together these used 97 vCPU-minutes."]}}